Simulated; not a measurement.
{"fragment": "CCHCH2CO", "formula": "C4H3O", "face": "Ru(0001)", "about": "Part of a network of reactions for the thermal atomic layer deposition of Ru on itself. The slab was cut from the crystal at rev-vdW-DF2's lattice (a = 2.711, c = 4.276 Å), and is 6.4 Å thick, with its lowest 50% of atoms held. In rev-vdW-DF2's tests of this slab with Cl, CO and an adatom, a finer k-mesh than the energies' moved an energy of adsorption by up to 0.01 eV (0.5%), a wider cell (where the site was the same) by 0.01 eV (0.6%), and more held layers by 0.07 eV (3.3%), where the percentages are of those energies' mean size.", "method": "Plane-wave PAW DFT. rev-vdW-DF2 made the structures and vibrations, from starts that learned potentials proposed, and r²SCAN+rVV10, optB88-vdW and RPBE are single points on those structures. optB88-vdW is close kin to rev-vdW-DF2, so their agreement shows little, and RPBE has no dispersion, so it binds large fragments too weakly. A star marks what is adsorbed. Each fragment is alone in its cell on a clean face, where a film that grows is crowded and rough. Energies are electronic, with no zero-point energy unless they say so. The slab is Ru64, with its lowest 32 atoms held, in a cell of 1.02 nm² by 22.5 Å, with a dipole correction. Its k-mesh is 2×2 shifted for structures and 3×3 shifted for energies, which are extrapolated from a Gaussian smearing of 0.2 eV. Each energy had a search for lower electronic states. rev-vdW-DF2's also tested for a magnet, and the other methods have spin only where it found one. Free molecules and solids were relaxed in rev-vdW-DF2 too, in cells and meshes of their own, and each method has one cutoff for them and the slab. Atoms count as bonded within 1.22 times the sum of their covalent radii plus 0.1 Å, and hollows of different stacking aren't told apart. Wavenumbers are with the slab held still, so by the reduced mass the stretch of a bond to one of its atoms is too low, by up to about half where that atom is much the lighter.", "search": "The learned potential PET-MAD relaxed 112 starts, which were made by docking it at random sites. It then tried 96 changes to the lowest. Another learned potential relaxed 144 more starts. DFT relaxed 5 of the proposed structures.", "known_errors": ["Against 9 binding energies of H, O and small molecules on Ru, Rh and Ir, derived from measurements, the mean absolute error was 0.33 eV (29% of the mean size) in rev-vdW-DF2, 0.49 (43%) in r²SCAN+rVV10, 0.33 (29%) in optB88-vdW and 0.29 (25%) in RPBE. In rev-vdW-DF2, all of them were too strong. RPBE's error is mostly that of NH₃ and two alkanes, which it binds too weakly or not at all. In rev-vdW-DF2, 7 differences between them of over 0.2 eV (0.61 on average) were 25% off, and 100% had the right sign. So rev-vdW-DF2 missed our pass mark (0.2 eV and 25%, with differences under 50% off and 85% right in sign). Trends between faces are barely tested. No measured case had a halogen, a precursor or a large ligand, or was on Mo or a compound.", "A random 75 early fragments were searched again, about three times as hard and from another seed. In rev-vdW-DF2 that found a state over 0.1 eV lower (3% of a mean formation energy) in 6 of them, by at most 0.8 eV. The larger ones among them had had about 50 to 65 starts on PET-MAD, where later ones have 112."], "first_starts_that_became_something_else_on_PET-MAD": {"cyclo[CCH2CHCO]*": 1, "CHCCH2CO*": 1}, "formation_energy_eV": {"reaction": "4 CH4(g) + H2O(g) → CCHCH2CO* + 7.5 H2(g)", "rev-vdW-DF2": 3.41, "r²SCAN+rVV10": 3.86, "optB88-vdW": 3.48, "RPBE": 5.18, "range": "1.77 eV, 44% of their mean size (0.45 eV without RPBE)", "signs": "agree"}, "in_rev-vdW-DF2": {"bonded": "C to 3 Ru; C to 1 Ru; C to 2 Ru; O to 1 Ru", "bonds_to_the_slab_Å": {"C1–Ru(s)": [1.97, 2.03, 2.1], "C2–Ru(s)": [2.32], "C7–Ru(s)": [2.13, 2.18], "O8–Ru(s)": [2.08]}, "own_bonds_Å": {"C1–C2": 1.41, "C2–H3": 1.09, "C2–C4": 1.51, "C4–H5": 1.11, "C4–H6": 1.1, "C4–C7": 1.53, "C7–O8": 1.3}, "bader_charge_e": -0.97, "bader_charges_e": {"C1": -0.49, "C2": -0.09, "H3": 0.06, "C4": 0.04, "H5": 0.04, "H6": 0.04, "C7": 0.44, "O8": -1.01}, "work_function_eV": {"clean": 5.3, "with_it": 4.92}, "d_band_centre_of_the_bonded_atoms_when_clean_eV": -1.46, "largest_move_of_a_slab_atom_Å": 0.14, "wavenumbers_cm-1": "138 162 199 202 284 335 356 470 479 547 663 771 857 936 979 1085 1159 1215 1256 1352 1387 2883 2937 3054", "poses_and_their_eV_above_it_on_the_structures_mesh": [["C to 3 Ru; C to 1 Ru; C to 2 Ru; O to 1 Ru", 0.0], ["C to 3 Ru; C to 1 Ru; C to 2 Ru; O to 2 Ru", 0.13], ["C to 3 Ru; C to 1 Ru; C to 2 Ru; O to 2 Ru", 0.15]], "structure_Å": "C1 0.00 0.00 1.31; C2 0.99 -0.26 2.27; H3 0.98 -1.16 2.89; C4 1.65 0.99 2.79; H5 1.12 1.36 3.70; H6 2.71 0.85 3.07; C7 1.52 2.04 1.69; O8 1.67 3.30 1.99; Ru(s) 1.52 -0.76 0.06; Ru(s) 0.12 1.66 0.14; Ru(s) -1.32 -0.78 0.07; Ru(s) 2.87 1.60 0.04; Ru(s) 1.47 4.00 0.03"}, "run_times": ["a search for a fragment's poses with the learned potential PET-MAD (72 atoms): 461 s on 16 vCPUs (AMD EPYC).", "relaxations with a learned potential, and not DFT (72 atoms): 18 s on one shared H100.", "rev-vdW-DF2 relaxation of a slab, 6 runs (64 to 72 atoms): 29 to 276 s each on 16 vCPUs (AMD EPYC, Intel Xeon).", "rev-vdW-DF2 single point on a slab, with a search for lower electronic states, 3 runs (64 to 72 atoms): 16 to 310 s each on 16 vCPUs (AMD EPYC).", "r²SCAN+rVV10 single point on a slab, with a search for lower electronic states, 2 runs (64 to 72 atoms): 130 to 347 s each on 16 vCPUs (AMD EPYC, Intel Xeon).", "optB88-vdW single point on a slab, with a search for lower electronic states, 2 runs (64 to 72 atoms): 32 to 71 s each on 16 vCPUs (AMD EPYC).", "RPBE single point on a slab, with a search for lower electronic states, 2 runs (64 to 72 atoms): 24 to 85 s each on 16 vCPUs (AMD EPYC).", "rev-vdW-DF2 force constants of an adsorbate by finite differences in the DFT code, 2 runs (72 atoms): 312 to 614 s each on 16 vCPUs (AMD EPYC, Intel Xeon)."]}